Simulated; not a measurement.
{"formula": "MgGa2O4", "space_group": "Fd-3m", "property": "Seebeck coefficient against doping and temperature", "of": {"carriers": "holes"}, "method": {"name": "Boltzmann equation at a constant relaxation time, on HSE06's bands with spin–orbit coupling, as our own script fitted them to its levels and r²SCAN's", "program": "The DFT code and BoltzTraP2 26.3.1", "known_error": "In our only tests with gaps over 1 eV in r²SCAN, on three oxides and TiCoSb, whose gaps reach 2.2 eV, it fell short of all 14 measured coefficients, typically by a third."}, "notes": ["BoltzTraP2 interpolated the bands from 88 k-points that symmetry leaves distinct, and misses further points near the edges by about 3 meV.", "Each mass is that of one parabolic band with as many holes and the same conductivity or Seebeck coefficient.", "While one sign of carrier conducts, the coefficient depends on how the relaxation time changes with energy, and not on its length. The second set of values has scattering in proportion to the density of states, which in doped crystals missed measurements by more, nearly always falling short, and sometimes had the wrong sign.", "Doping only moves the Fermi level in the static crystal's bands, which is crude at 10²¹ per cm³. Phonon drag and polarons are left out, and whether the crystal can be so doped or so heated isn't calculated.", "The remaining notes are on the crystal's structure and ground state.", "The gap in r²SCAN is typically 20 to 30% too narrow, by our tests."], "caution": "Some of these results are doubtful; see the notes after them.", "values": {"net_doping_per_cm3": [1e+18, 1e+19, 1e+20, 1e+21], "seebeck_coefficient_microvolt_per_K": {"300 K": [804, 606, 412, 239], "600 K": [893, 695, 496, 300], "900 K": [921, 722, 524, 325]}, "seebeck_coefficient_with_scattering_by_density_of_states_microvolt_per_K": {"300 K": [668, 470, 277, 120], "600 K": [829, 631, 434, 248], "900 K": [891, 693, 495, 300]}, "conductivity_over_relaxation_time_1e18_per_ohm_m_s": {"300 K": [0.0092, 0.092, 0.91, 8.3], "600 K": [0.007, 0.07, 0.7, 6.8], "900 K": [0.0061, 0.061, 0.61, 6.0]}, "fermi_level_below_the_valence_band_top_eV": {"300 K": [-0.16, -0.1, -0.04, 0.03], "600 K": [-0.4, -0.28, -0.16, -0.04], "900 K": [-0.66, -0.48, -0.3, -0.12]}, "conductivity_mass_in_electron_masses": {"300 K": [3.1, 3.1, 3.1, 3.4], "600 K": [4.0, 4.0, 4.0, 4.1], "900 K": [4.6, 4.6, 4.6, 4.7]}, "seebeck_mass_in_electron_masses": {"300 K": [11, 11, 11, 13], "600 K": [11, 11, 11, 11], "900 K": [9.1, 9.1, 9.1, 9.0]}, "highest_power_factor_over_relaxation_time_1e10_W_per_m_K2_s": {"300 K": 47, "600 K": 61, "900 K": 64}, "doping_at_that_power_factor_per_cm3": {"300 K": 1e+21, "600 K": 1e+21, "900 K": 1e+21}, "seebeck_coefficient_at_that_power_factor_microvolt_per_K": {"300 K": 239, "600 K": 300, "900 K": 325}, "gap_of_these_bands_eV": 5.13}, "structure": {"origin_choice": 2, "cell": {"a": 8.339}, "sites": [["Mg", "8a", 0.125, 0.125, 0.125], ["Ga", "16d", 0.5, 0.5, 0.5], ["O", "32e", 0.2613, 0.2613, 0.2613]], "relaxed_in": "r²SCAN", "starting_structure": "a calculated one from the Open Quantum Materials Database"}, "ground_state": {"method": "r²SCAN", "program": "dft", "energy_above_hull_meV_per_atom": 20, "magnetic_order": "none"}, "notes_on_the_results": {"notes": ["The bands are r²SCAN's, corrected by a fit to HSE06's own levels at 34 k-points. Near the edges the fit misses a point that is left out of it by about 2 meV, on average.", "The bands have a gap of 5.13 eV, against a gap of 4.10 eV in r²SCAN with spin–orbit coupling.", "Within 0.3 eV of their top, the valence bands have maxima at Γ (one valley, shared by 3 bands), at X (3 valleys, 0.14 eV lower), at a point near k = (0.26, 0, 0) (6 valleys, 0.24 eV lower) and at Γ (one valley, 0.26 eV lower). Here k is in the reciprocal axes of the conventional cell. Valleys with a barrier of under 15 meV between them count as one.", "The highest power factor is sought among the dopings of 10¹⁷ to 10²¹ per cm³ that give the coefficient the carriers' own sign, and leave the Fermi level within 0.5 eV of the gap. At 300, 600 and 900 K it is still rising at one of those limits.", "The remaining notes are on the crystal's structure and ground state.", "The crystal lies 20 meV per atom above another structure of this formula, one from OQMD in space group P4_122."]}, "run_times": {"this_property": ["r²SCAN+SOC single point with band energies, 2 runs (14 atoms, 4×4×4 k-mesh): 4 s (bands at 20 k-points) and 10 s (bands at 85 k-points) on 16 vCPUs (AMD EPYC).", "r²SCAN+SOC single point with band energies, 3 runs (14 atoms, 4×4×4 k-mesh): from 12 s (bands at 4 k-points) to 20 s (bands at 10 k-points) on 4 vCPUs (Intel Xeon), summing to 44 s.", "Gaussian-process model of a hybrid's correction to the bands, 3 runs: 2 s each on 4 vCPUs (AMD EPYC), summing to 6 s.", "HSE06+SOC single point with band energies, 2 runs (14 atoms, 3×3×3 k-mesh, light settings): 37 s (bands at 18 k-points) and 1.8 min (bands at 12 k-points) on 16 vCPUs.", "BoltzTraP2, band interpolation and Boltzmann transport (14 atoms, 12 bands, 88 irreducible k-points): 9 s on 4 vCPUs (AMD EPYC).", "BoltzTraP2, band interpolation and search for valleys (14 atoms, 12 bands, 88 irreducible k-points): 4 s on 4 vCPUs (AMD EPYC).", "Together these used 46 vCPU-minutes."]}}